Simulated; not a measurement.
{"formula": "MgCu5Zn4", "space_group": "P4/mmm", "property": "relaxed structure and formation energy", "method": {"name": "r²SCAN", "program": "dft", "known_error": "On alloys and other crystals with few anions or none in our tests, it missed measured formation enthalpies by 0.05 eV per atom and volumes by 1.5% on average. Its competing phases and elements may have used any of our builds. Put on one zero, their energies agreed within 0.13 meV per atom in nine of ten, but about one magnetic run in fifty ended in another state."}, "notes": ["A learned potential took the relaxation's first steps, and DFT finished it. No distortion of lower symmetry was looked for, except any that an order of spins or orbitals brings, so the crystal may be unstable against one.", "The hull is built from a list of measured and predicted phases of these elements, in the same method. Most of those were relaxed by a learned potential and then loosely by DFT, which in a few left the potential's cell as it was.", "In our tests the cohesive energies of 22 transition metals missed by 0.4 eV per atom on average, and a compound carries its elements' errors in proportion.", "The states at the Fermi level are averaged over about 0.1 eV.", "A label such as Cu1 counts that element's sites, in the structure's order.", "The formation energy is relative to hcp Mg, fcc Cu and hcp Zn.", "Our list of phases has no other structure of this formula, so none was compared."], "structure": {"cell": {"a": 2.967, "c": 14.719}, "sites": [["Mg", "1a", 0, 0, 0], ["Cu", "1d", 0.5, 0.5, 0.5], ["Cu", "2h", 0.5, 0.5, 0.1168], ["Cu", "2h", 0.5, 0.5, 0.3071], ["Zn", "2g", 0, 0, 0.2098], ["Zn", "2g", 0, 0, 0.4036]], "relaxed_in": "r²SCAN", "before_relaxation": {"source": "a calculated one from the Alexandria database", "space_group": "P4/mmm", "cell": {"a": 3.036, "c": 14.665}, "sites": [["Mg", "1a", 0, 0, 0], ["Cu", "1d", 0.5, 0.5, 0.5], ["Cu", "2h", 0.5, 0.5, 0.1156], ["Cu", "2h", 0.5, 0.5, 0.3058], ["Zn", "2g", 0, 0, 0.2083], ["Zn", "2g", 0, 0, 0.403]]}}, "values": {"formation_energy_eV_per_atom": -0.1, "energy_above_hull_meV_per_atom": 33, "cohesive_energy_eV_per_atom": 2.81, "band_gap_eV": 0.0, "states_at_fermi_level_per_eV_per_atom": 0.24, "unenhanced_sommerfeld_coefficient_mJ_per_K2_per_mol_of_atoms": 0.58, "density_g_per_cm3": 7.74, "volume_Å3_per_atom": 12.96, "magnetic_order": "none", "dimensions_of_bonding": 3, "is_polar": false, "nearest_neighbours_Å": {"Cu–Zn": 2.51, "Mg–Cu": 2.71}, "neighbours": {"Mg": "8 Cu at 2.71 Å, 4 Mg at 2.97 Å and 2 Zn at 3.09 Å", "Cu1": "8 Zn at 2.53 Å and 6 Cu (2 at 2.84 and 4 at 2.97 Å)", "Cu2": "4 Zn at 2.51 Å, 4 Mg at 2.71 Å and 5 Cu (1 at 2.80 and 4 at 2.97 Å)", "Cu3": "8 Zn (4 at 2.53 and 4 at 2.54 Å) and 6 Cu (1 at 2.80, 1 at 2.84 and 4 at 2.97 Å)", "Zn1": "8 Cu (4 at 2.51 and 4 at 2.54 Å), 5 Zn (1 at 2.85 and 4 at 2.97 Å) and 1 Mg at 3.09 Å", "Zn2": "8 Cu at 2.53 Å and 6 Zn (1 at 2.84, 1 at 2.85 and 4 at 2.97 Å)"}, "lowest_mixture_of_other_formulas": [{"formula": "Cu3Zn", "space_group": "Pm-3m", "share_of_atoms": 0.358, "formation_energy_eV_per_atom": -0.076, "structure_is_by_analogy": true}, {"formula": "Cu5Zn8", "space_group": "I-43m", "share_of_atoms": 0.342, "formation_energy_eV_per_atom": -0.126, "structure_is_from": "the Materials Project"}, {"formula": "MgCuZn", "space_group": "Imma", "share_of_atoms": 0.3, "formation_energy_eV_per_atom": -0.208, "structure_is_from": "the Materials Project"}], "energy_above_that_mixture_meV_per_atom": 33}, "notes_on_the_results": {"notes": ["No lower state came from starting with parallel spins."]}, "run_times": {"relaxation_and_ground_state": ["The learned potential PET-MAD, first guess at the structure, which DFT may not use (10 atoms): 10 s on 4 vCPUs (AMD EPYC).", "r²SCAN single point, 5 runs (10 atoms): from 9 s (288 k-points, light settings) to 17 s (676 k-points) on 4 vCPUs (AMD EPYC), summing to 66 s.", "r²SCAN relaxation, 2 runs (10 atoms, 4 steps): 9 s (324 k-points) and 14 s (676 k-points) on 16 vCPUs (AMD EPYC).", "r²SCAN single point with band energies (10 atoms, 507 k-points, bands at 175 k-points): 13 s on 16 vCPUs (AMD EPYC).", "Together these used 15 vCPU-minutes."]}}